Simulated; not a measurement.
{"formula": "CaMgGe", "space_group": "Pnma", "property": "point defect", "of": {"defect": "interstitial Ca"}, "method": {"name": "r²SCAN supercell at one k-point, searched from several starting structures in PBEsol, corrected for its size, and set against HSE06's band edges", "program": "VASP 6.6.1, with our DFT code for the band edges and the permittivity, and pydefect 0.10.1 for the correction", "known_error": "This sort of defect wasn't checked systematically, but donors' levels deeper than 0.1 eV were 0.4 eV from measured ones on average, and anion vacancies' 0.6 eV; formation energies were 0.5 eV off for Schottky and Frenkel pairs, nearly all in halides, and a like calculation of neutral oxygen vacancies was 0.8 eV off."}, "notes": ["Charges from +2 to 0 were calculated, in a supercell of 48 atoms whose images lie 11.2 Å apart. There, at one mean-value k-point, away from Γ, VASP relaxed nine defect structures with PBEsol, and then, with r²SCAN, the best at each charge that the defect held. A relaxation stops, often at its first step in the second functional, once it is predicted to gain under 4 meV more in the first or 8 meV in the second, and that gain is counted. One that runs out of steps may have up to 50 meV left. The size correction (after Kumagai and Oba) uses a static permittivity of 24 to 28 by axis, from our DFT code's perturbation theory with r²SCAN. That functional gives this crystal a direct gap of only 0.28 eV, so the permittivity is a rough one, from a coarse k-mesh that avoids the points of high symmetry.", "Only its likeliest places were calculated, so a lower one may have been missed. Only the nearest neighbours are listed, so longer bonds may be left out."], "caution": "The crystal's structure or ground state is in some doubt; see the notes after the results.", "structure": {"cell": {"a": 7.5, "b": 4.439, "c": 8.33}, "sites": [["Ca", "4c", 0.0197, 0.25, 0.1805], ["Mg", "4c", 0.1428, 0.25, 0.5634], ["Ge", "4c", 0.2691, 0.25, 0.8856]], "relaxed_in": "r²SCAN", "starting_structure": "a calculated one from the Materials Project"}, "values": {"host_band_gap_eV": 0.29, "stable_charges": [2, 1, 0], "further_charges_may_be_stable": true, "transition_levels": [{"charges": "+2/+1", "above_valence_band_eV": 0.24, "below_conduction_band_eV": 0.05, "kind": "shallow donor"}, {"charges": "+1/0", "above_valence_band_eV": 0.28, "below_conduction_band_eV": 0.01, "kind": "shallow donor"}], "formation_energy_with_fermi_level_at_valence_band_top_eV": {"+2": 2.99, "+1": 3.23, "0": 3.51}, "formation_energy_with_fermi_level_in_mid_gap_eV": 3.28, "growth_for_these_energies": {"favours_the_defect": "most", "chemical_potentials_from_elements_at_0_K_eV": {"Ca": -0.26}, "in_equilibrium_with": ["solid Ca₂Ge from the Materials Project", "solid CaMg₂ from the Materials Project"]}, "opposite_growth": {"chemical_potentials_from_elements_at_0_K_eV": {"Ca": -1.38}, "in_equilibrium_with": ["solid CaGe₂ from the Materials Project", "solid Mg₂Ge from the Materials Project"], "adds_to_formation_energy_eV": 1.12}}, "ground_state": {"method": "r²SCAN", "program": "our DFT code", "energy_above_hull_meV_per_atom": 0, "magnetic_order": "none"}, "notes_on_the_results": {"notes": ["Aligned by the mean electrostatic potential, HSE06's valence-band top lies 0.08 eV below r²SCAN's, and its conduction-band bottom 0.02 eV above r²SCAN's, whose gap is 0.19 eV with the supercell's settings. Unless it is said below, a deep level stays put while those edges move, so its depth changes by that edge's shift.", "The level (+2/+1) is shallow: no deeper state of its electron was found by a search that began in PBEsol, and a hydrogen-like model with a calculated band mass of 0.6 free-electron masses binds it by roughly 0.049 eV. The level (+1/0) is shallow: no deeper state of its electron was found by a search that began in PBEsol, and a hydrogen-like model with a calculated band mass of 0.6 free-electron masses binds it by roughly 0.012 eV.", "At a charge of +2, it has 4 Ge at 2.88 to 2.96 Å, 3 Mg at 3.30 to 3.38 Å and 3 Ca at 3.42 to 3.51 Å, and one Mg atom has moved 3.3 Å away from it.", "From its element at 0 K, whatever else that would form, it costs 0.26 eV less.", "No run was made at a negative charge, since the search stops where PBEsol shows no level of the defect's own for more electrons, so such a state isn't ruled out. At a charge of +2, two of the structures began with this Ca exchanged with a nearby Mg. Low-lying results were relaxed at neighbouring charges too. The promising ones were relaxed with r²SCAN too, and were to count only where they lay over 0.05 eV below the best other structure. In VASP's runs with r²SCAN, those led to a lower structure than the rest of the search did, by 0.64 eV at +2. At +2 this Ca has taken the place of one Mg, and lies 0.11 Å from that site. So the defect is there really Ca on Mg's site, with an interstitial Mg 3.30 Å away. At +2 that Mg has 1 Mg at 2.56 Å, 4 Ge at 2.66 to 2.94 Å and 4 Ca at 2.80 to 3.30 Å. No barrier between the forms was calculated, so a higher one may persist, with other levels. With a shallow or a trapped carrier, the defect keeps the form that it has at the charge which binds that carrier. The distortions that might trap a carrier at +2 were sought only on the Ca and the atoms nearest it, which needn't include the displaced Mg. Once this Ca has the site of one Mg, and that atom lies about 3.6 Å away or more, the two are taken as separate defects, and aren't counted here. Those may together cost less.", "Where this defect's charge is +2, an atom has left its site, or a carrier lies some way off, so the defect has no clear centre. The size correction's point charge is then put at whichever of several places, among the defect's parts, makes the correction largest. One point charge describes so extended a defect only roughly, so that energy and its levels are less sure.", "The remaining notes are on the crystal's structure and ground state.", "Learned potentials relaxed some other structures of this formula and put them higher, and DFT didn't calculate them, so one may still be lower.", "In r²SCAN, a gap as narrow as this crystal's is often half the real one, or less."]}, "run_times": {"this_property": ["Our DFT code, r²SCAN single point (12 atoms, 45 k-points): 7 s on 4 vCPUs (AMD EPYC).", "Our DFT code, HSE06 single point with band energies, 2 runs (12 atoms, 54 k-points, bands at 4 k-points): 96 s to 2.0 min each on 16 vCPUs (AMD EPYC).", "Our DFT code, r²SCAN single point with band energies (12 atoms, 72 k-points, bands at 4 k-points): 12 s on 4 vCPUs (AMD EPYC).", "Our DFT code, r²SCAN DFPT permittivity and Born charges with their ground state (12 atoms, 45 k-points): 3.3 min on 16 vCPUs (AMD EPYC).", "Our DFT code, r²SCAN DFPT Γ-point phonons with their ground state (12 atoms, 45 k-points): 9.2 min on 16 vCPUs (AMD EPYC).", "pydefect, finite-size charge corrections, 9 runs: 2 to 4 s each on 4 vCPUs, summing to 23 s.", "Its runs, timed or not, include those on the perfect crystal, and any on an element, but not those behind its hull of competing phases."]}}